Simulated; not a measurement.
{"film": "RuSi", "face": "CsCl-type RuSi(110)", "precursor": "Ru(acac)3", "co_reactants": ["SiH4", "H2"], "abbreviations": {"Hacac": "acetylacetone (enol), C5H8O2", "acac": "acetylacetonate, C5H7O2"}, "about": "A calculated cycle of thermal atomic layer deposition (ALD), in growth on one face of the film itself, so it says nothing of nucleation on another material. Its values are calculated, and use a measurement only where they say so. The precursor and the process may never have been tried, and volatility wasn't calculated. * marks an adsorbed species, (g) a gas and (s) a solid. Formulas show which atoms are joined, and no multiple bonds.", "caveat": "In rev-vdW-DF2's tests of this slab with Cl, CO and an adatom, a finer k-mesh than the energies' moved an energy of adsorption by up to 0.03 eV (1.5%), a wider cell (where the site was the same) by 0.02 eV (1.1%), and more held layers by 0.04 eV (2.2%), where the percentages are of those energies' mean size. The film is taken to be this form of the crystal, though it may grow in another, or be amorphous.", "series": ["Thermal ALD on CsCl-type RuSi(110) with SiH4 and then H2, in which the metal's precursor changes", "Thermal ALD on CsCl-type RuSi(110) from Ru(acac)3, in which the co-reactant changes", "Thermal ALD from Ru(acac)3 and SiH4 and then H2, in which the film or its face changes"], "conditions": "Ru(acac)3 at 10 Pa for 2 s, then SiH4 at 100 Pa for 10 s, then H2 at 100 Pa for 10 s, each followed by 5 s in vacuum.", "method": {"slab": "The slab was cut from the crystal at rev-vdW-DF2's lattice (a = 2.931 Å), and is 6.3 Å thick, with its lowest 50% of atoms held and Ru and Si outermost. In rev-vdW-DF2 it had the lowest surface energy of 8 endings of 5 low-index faces that aren't polar, each in its smallest cell, at chemical potentials midway between those of the film's equilibria with its two neighbouring solids.", "dft": "Plane-wave PAW DFT in our DFT code. Each adsorbed fragment and each step was calculated alone on a slab about 11 to 14 Å wide. Learned potentials proposed poses and paths, and rev-vdW-DF2 gave the structures and the adsorbates' harmonic vibrations. r²SCAN+rVV10, optB88-vdW and RPBE are single points on those. optB88-vdW is close kin to rev-vdW-DF2, so their agreement shows little. RPBE has no dispersion, and can leave a molecule unbound on those structures, which acts as a false barrier to its landing, so its kinetics means little for bulky precursors.", "network": "The steps were listed by rule: the loss of each ligand, the scissions of small fragments, chosen transfers of H and of ligands, and the ways to volatile products. A step outside that list may be faster. A metal complex or silane that any of our cycles doses is taken only in the pose in which it lands, even where a step makes it on the face. Some have a form that is lower by 0.2 to about 2 eV, so such a step can be far too slow. A larger ligand breaks down only by the one or two routes that a rough search with the learned potential PET-MAD found easiest, and takes H in one order. That choice matters: for one Ru precursor, adding other cycles' carbon fragments cut the growth 7 to 600 times, and the precursor's own deposition thousands of times.", "rates": "Harmonic transition-state theory, on the adsorbates' own modes less a saddle's lowest, with those under 50 cm⁻¹ raised to that, and ideal gases with their full entropy. There's no tunnelling, and equivalent paths count once. Diffusion and a molecule's landing in its adsorbed state are assumed to have no barrier. An atom joins or leaves a solid, with no barrier, as a bare adatom. On a flat face a lone one usually lies well above the solid, so the last ligand may leave more easily at a real step or island. A metal atom can also do so with one of the face's O, as at a kink, and in a further run with one halogen. Either can give etching, which may or may not be real. Where DFT's layers of a compound film's own elements, or of Al or Zn, gather into islands, atoms also pass straight between those and the solids, which can speed etching as well as growth, though a step's values are a lone adatom's. Other atoms first have to leave theirs.", "simulation": "Our own mean-field rate equations, with 15 sites a nm² and nothing fitted to measurements, ran from the clean face for up to 100 cycles. Residues can go on building up for thousands, so even a growth that isn't marked as still changing may later fall, or stop. By-products never return, one with a metal, Si or B but no C or H leaves no faster than its vapour pressure in that functional allows (where it isn't also a reactant, and the calculated solids and 100 Pa of O2 can make it up; RPBE's is often many powers of ten above the others', and can give false etching), and the face keeps its structure. In a cycle, residues stay on top and block the face, and a solid that their chemical potentials favour is only noted. The precursor was also run by itself, on the steps that all its cycles on this face share, and once more with its metal's carbides, nitrides, oxides and phosphides free to grow and one atomic layer of the film within reach. Any carbon of its own can also become graphite, with no barrier, in a third such run, and in no other. In those three its own O, and its N except on a nitride, are crowded as its other fragments are. No other solid has a surface of its own, so the model can miss the growth of an oxide that ends a real window. The cycles ended sooner only where they repeated exactly, or were very slow to integrate. Any others are marked as still changing if their deposit varied by over 5% plus 0.005 atoms a nm² in the last 30, unless they swing. A swing's mean can depend on the time steps. The metal and each calculated compound of the film's two elements can grow, with no barrier to nucleation or to mixing, though a bare metal atom reaches a compound only through its pure solid, and one atomic layer of the earlier film can react in each cycle, or in the whole of a reactant's run by itself. Many windows rest on that depth. Si or B that nothing takes up stays adsorbed, so its dose limits itself by assumption. Bare foreign adatoms that are under 1e-20 a site name no solid, unless the face also holds islands of them, or bare carbon chains.", "crowding": "A fragment's binding weakens as in DFT's layers of it, or of one with the same two or more atoms other than H, and steeply beyond the densest, which a small cell can make too sharp for a large ligand. Any other, and NH3, is raised by the layer's spreading pressure times its van der Waals footprint, and if it's volatile by at most its binding. Any attraction in DFT's layers is left out, unless single atoms gather into islands. A gas with a calculated vapour pressure counts as volatile above 1e-4 Pa, a sharp switch that can itself start or stop the growth. Only this cycle's own layers lend their curves, so another cycle on this face may crowd the same fragment differently. A molecule that may lie on top of the layer takes almost no room, so one that evaporates slowly can pile up past a layer. A metal complex's saddle is raised as its reactants are, and any other by the mean of its two sides. There are no hydrogen bonds between unlike species, so NH3 and H2O are hindered too much. In 5678 of our rev-vdW-DF2 calculations of a fragment or a saddle in a layer of another, made after this rule was chosen, the mean rise was 0.52 eV, and 0.80 eV by this rule, whose mean error was 0.50 eV (77% of the rises' mean size). 40% of those layers were of O, CO, Cl or F, and 75% on pure metals. A full layer can jam, since a step's products need their whole size in it, which can give a false lack of growth. Growth can be very sensitive to those sizes: making one residue 7% smaller cut one cycle's a hundredfold, and giving fragments that differ only in H their own sizes, in place of one, moved some onsets by over 200 K, in several functionals alike. The model also assumes that H crowds only H, that bare metal atoms crowd only each other, that a co-reactant's own O, N, halogen, Si, B, Al or Zn species crowd only each other (but for O beside a halide or oxide precursor), and that all the rest crowd each other. In DFT's layers those groups do crowd each other. The assumption stands in for a real layer's defects and for reactions on top of it, so the groups' amounts can add up to more than a real face holds. One further run has a single group. Where a layer was calculated in two cells, and its lone fragment binds more strongly in the wider one than in the narrower, that gain is left out, as is any smaller repulsion."}, "checks_against_measurements": ["This model missed our pass mark against published processes (70% of each outcome right, and temperatures within 50 K, better than guessing their median and 75% in order). So did an earlier version, whose cases guided its changes. It ran at its own doses, on flat faces, and is fitted to no case, but wasn't built blind to any. Growth counted, self-limited or not, at any temperature that the paper tried, unless one foreign solid stayed favoured. The figures are rev-vdW-DF2's. Its new cases are too few for a pass. Of 6 processes that grew the metal, it grew it in 3, but all of those are just old cases with one more dose. In 6 that grew an oxide or a nitride, it grew no metal, but nothing else either. For 7 precursors, its temperatures of decomposition were a mean 219 K from the published ones (42% of the absolute temperature; +162 K with its sign), or 120 K (23%; +40 K) if their carbon can become graphite, against 85 K for guessing their median. Many of the published ones are only upper bounds, and one is disputed. On the old cases, which are no test of the changes, it grew the metal in 19 of the 24 that did (RPBE in 4, and rev-vdW-DF2 in 2 if every adsorbate crowds every other), and wrongly in 3 of the 11 that didn't. It was off by 78 K (16%; +58 K) in 18 lowest reported temperatures of growth, against 47 K for guessing, and by 267 K (50%; +255 K) in 8 of decomposition, or 126 K (24%; +37 K) with graphite, against 86 K. Temperatures outside 50 to 650 °C count as those ends, and without graphite 9 of the 15 precursors didn't decompose below 650 °C. Most of the processes that grew the metal burn the ligands of Ru, Rh or Ir, and none confirms the model's growth from a chloride, or of a silicide or an aluminide.", "Against the tabulated enthalpies of 26 whole reactions of 12 precursors (halides, carbonyls and RuO₄), for each molecule of precursor, the mean absolute error was 1.57 eV (47% of the mean size) in rev-vdW-DF2, 1.59 (47%) in r²SCAN+rVV10, 1.94 (57%) in optB88-vdW and 1.76 (52%) in RPBE. Every one was too far uphill in every method, so the methods' spread doesn't show this error. VASP repeated three of them in all but RPBE, and was a further 0.05 to 0.36 eV uphill (2% to 13% of the error). In rev-vdW-DF2, 93 differences between them of over 0.3 eV (5.1 on average) were 15% off, and 95% had the right sign. So rev-vdW-DF2 missed our pass mark (0.5 eV and 15%). For 3 that burn two precursors' ligands, the mean absolute error was 5.53 eV (8.9% of the mean size) in rev-vdW-DF2, 4.46 (7.1%) in r²SCAN+rVV10, 5.67 (9.1%) in optB88-vdW and 4.88 (7.8%) in RPBE. So rev-vdW-DF2 missed our pass mark (the same).", "Against 15 barriers of small molecules on Ru, Rh, Ir and NiAl, derived from measurements (three are those of functionals that match molecular beams, one of them RPBE), the mean absolute error was 0.41 eV (46% of the mean size) in rev-vdW-DF2, 0.50 (55%) in r²SCAN+rVV10, 0.35 (39%) in optB88-vdW and 0.16 (18%) in RPBE. On average rev-vdW-DF2 put the 7 from the gas 0.56 eV (77%) too low, the 5 splittings on the surface 0.29 eV (31%) too low and the 3 recombinations 0.28 eV (22%) too high. In rev-vdW-DF2, 29 differences between them of over 0.2 eV (0.87 on average) were 58% off, and 86% had the right sign. So rev-vdW-DF2 missed our pass mark (0.2 eV and 25%, with differences under 50% off and 85% right in sign). RPBE met it. Trends between faces are barely tested. No measured case had a halogen, a precursor or a large ligand, or was on Mo or a silicide.", "Against 9 binding energies of H, O and small molecules on Ru, Rh and Ir, derived from measurements, the mean absolute error was 0.33 eV (29% of the mean size) in rev-vdW-DF2, 0.49 (43%) in r²SCAN+rVV10, 0.33 (29%) in optB88-vdW and 0.29 (25%) in RPBE. In rev-vdW-DF2, all of them were too strong. RPBE's error is mostly that of NH₃ and two alkanes, which it binds too weakly or not at all. In rev-vdW-DF2, 7 differences between them of over 0.2 eV (0.61 on average) were 25% off, and 100% had the right sign. So rev-vdW-DF2 missed our pass mark (0.2 eV and 25%, with differences under 50% off and 85% right in sign). Trends between faces are barely tested. No measured case had a halogen, a precursor or a large ligand, or was on Mo or a compound."], "this_network": {"fragments": 68, "steps": {"with a saddle": 94, "with no saddle on their lowest proposed path": 1, "with an estimated top": 3}, "layers": 15}, "how_steps_are_given": "Each functional's list is the reaction energy and the barrier (electronic, in eV), and log10 of the rate constant per second at 200, 300 and 400 °C. All are for the bare face, and count from reactants that lie apart, so crowding changes them. A rate is the constant times each reactant's coverage, and a landing's is for one site at its dose's pressure. The bonds and the prefactor are rev-vdW-DF2's, and the prefactor goes with the electronic barrier at 300 °C. The lists of fastest steps rank only scissions, chosen transfers and desorption, and not additions or most other reverse steps, which may be faster.", "cycle": {"simulation": "rev-vdW-DF2's at 350 °C", "outcome": "self-limited growth, off the film's composition, with solid SiO2 favoured", "its last cycle's balance for each Ru atom, to two figures, without traces but with side reactions, which an endless supply of gas can make huge": "Ru(acac)3(g) + 7.3 H2(g) + 1.5 SiH4(g) → 0.5 Ru2Si3(s) + 0.19 CH3CHO(g) + 7.1 C2H4(g) + 0.086 C2H2(g) + 0.16 CH4(g) + 5.8 H2O(g)", "route": "One closed route along that cycle's net flows, for one unit of Ru2Si3. Others run beside it, so its net reaction needn't be the balance.", "net": {"reaction": "2 Ru(acac)3(g) + 15 H2(g) + 3 SiH4(g) → Ru2Si3(s) + 15 C2H4(g) + 12 H2O(g)", "electronic energy, and free energy at 200, 300 and 400 °C with each gas at 1 bar, in eV": {"rev-vdW-DF2": [-2.41, -7.42, -8.94, -10.38], "r²SCAN+rVV10": [-2.28, -7.28, -8.8, -10.24], "optB88-vdW": [-6.22, -7.74, -9.18], "RPBE": [-6.54, -11.55, -13.06, -14.5]}, "by_other_methods": {"about": "Enthalpy at 298 K, partly from measurement. The gases and the solid's free atoms are in each method, in Gaussians, with rev-vdW-DF2's vibrations. The atoms condense by their elements' measured enthalpies of sublimation (CRC Handbook, 2000), and a compound forms from its elements in rev-vdW-DF2. It has no spin–orbit coupling, whose lowering of a heavy atom would put deposition further downhill. No rate or simulation uses it. Against the tabulated enthalpies of 12 reductions of gaseous halides and oxides by H₂, the mean absolute error was 0.46 eV (20% of the mean size) in ωB97M-V, 0.55 (23%) in ωB97M(2) and 0.35 (15%) in CCSD(T). So ωB97M-V missed our pass mark (0.5 eV and 15%). On the 26 reactions by which the slabs' methods were checked, the mean absolute error was 0.72 eV (21% of the mean size) in ωB97M-V, 0.85 (25%) in ωB97M(2) and 0.32 (9.4%) in CCSD(T). On the 3 that burn ligands, the mean absolute error was 1.68 eV (2.7% of the mean size) in ωB97M-V, 1.68 (2.7%) in ωB97M(2) and 0.32 (2.1%) in CCSD(T) (on the 1 that gave a value). No scored case had Rh or Ir.", "enthalpy_at_25_°C_eV": {"ωB97M-V": -3.67, "ωB97M(2)": -2.74}}}, "doses": [{"dose": "Ru(acac)3", "sum": "2 Ru(acac)3(g) + 3 Si* → Ru2Si3(s) + 21 H2(g) + 15 C2* + 12 O*", "steps": [{"step": "Ru(acac)3(g) → Ru(acac)3*", "times": "2", "rev-vdW-DF2": [-1.25, 0.0, 3.6, 3.6, 2.8], "r²SCAN+rVV10": [-1.4, 0.0, 3.6, 3.6, 3.5], "optB88-vdW": [-1.32, 0.0, 3.6, 3.6, 3.3], "RPBE": [2.08, 2.08, -28.8, -24.9, -22.1]}, {"step": "Ru(acac)3* → Ru(acac)2* + acac*", "times": "2", "note": "Its top is the highest of several saddles.", "rev-vdW-DF2": [-1.48, 0.45, 8.8, 9.7, 10.3], "r²SCAN+rVV10": [-1.52, 0.36, 9.8, 10.5, 11.0], "optB88-vdW": [-1.39, 0.41, 9.3, 10.1, 10.6], "RPBE": [-1.03, 0.47, 8.7, 9.6, 10.2], "log10_prefactor": 13.7}, {"step": "Ru(acac)2* → Ru(acac)* + acac*", "times": "2", "note": "Its top is the highest of several saddles.", "rev-vdW-DF2": [0.38, 0.99, 2.4, 4.2, 5.4], "r²SCAN+rVV10": [0.51, 0.95, 2.9, 4.6, 5.8], "optB88-vdW": [0.32, 0.9, 3.4, 5.0, 6.2], "RPBE": [-0.53, 0.86, 3.8, 5.3, 6.4], "log10_prefactor": 12.9}, {"step": "Ru(acac)* → Ru(CH3C(O)CC(CH3)O)* + H*", "times": "2", "rev-vdW-DF2": [0.1, 0.99, 3.3, 4.8, 5.9], "r²SCAN+rVV10": [0.12, 1.11, 2.1, 3.8, 5.1], "optB88-vdW": [0.28, 1.03, 2.8, 4.4, 5.6], "RPBE": [0.83, 1.64, -3.6, -0.9, 1.1], "log10_prefactor": 13.5}, {"step": "Ru(CH3C(O)CC(CH3)O)* → Ru* + CH3C(O)CC(CH3)O*", "times": "2", "rev-vdW-DF2": [0.54, 5.3, 6.6, 7.5], "r²SCAN+rVV10": [0.51, 0.7, 4.9, 6.2, 7.1], "optB88-vdW": [0.28, 0.36, 8.4, 9.1, 9.6], "RPBE": [0.32, 0.63, 5.6, 6.8, 7.6], "log10_prefactor": 12.3}, {"step": "acac* → CH3C(O)CC(CH3)O* + H*", "times": "4", "rev-vdW-DF2": [-0.08, 0.59, 8.6, 9.5, 10.1], "r²SCAN+rVV10": [0.0, 0.64, 8.0, 9.0, 9.7], "optB88-vdW": [-0.17, 0.62, 8.2, 9.2, 9.9], "RPBE": [-0.27, 0.44, 10.2, 10.8, 11.3], "log10_prefactor": 14.7}, {"step": "CH3C(O)CC(CH3)O* → CH3CCC(CH3)O* + O*", "times": "6", "rev-vdW-DF2": [-0.03, 1.03, 2.1, 3.8, 5.1], "r²SCAN+rVV10": [-0.16, 0.92, 3.2, 4.8, 5.9], "optB88-vdW": [0.05, 1.18, 0.5, 2.5, 4.0], "RPBE": [0.46, 1.62, -4.2, -1.3, 0.7], "log10_prefactor": 12.9}, {"step": "CH3CCC(CH3)O* → CH3C(O)CCCH2* + H*", "times": "6", "rev-vdW-DF2": [0.38, 0.73, 6.2, 7.3, 8.1], "r²SCAN+rVV10": [0.28, 0.63, 7.2, 8.2, 8.9], "optB88-vdW": [0.54, 0.92, 4.2, 5.7, 6.8], "RPBE": [0.58, 0.93, 4.1, 5.6, 6.7], "log10_prefactor": 13.8}, {"step": "CH3C(O)CCCH2* → CH3CCCCH2* + O*", "times": "6", "rev-vdW-DF2": [0.41, 1.15, 1.4, 3.5, 4.9], "r²SCAN+rVV10": [0.35, 1.17, 1.2, 3.3, 4.8], "optB88-vdW": [0.39, 1.1, 2.0, 4.0, 5.4], "RPBE": [0.72, 0.8, 3.0, 4.5], "log10_prefactor": 13.6}, {"step": "CH3CCCCH2* → CH2CCCCH2* + H*", "times": "6", "rev-vdW-DF2": [0.32, 0.78, 5.7, 6.9, 7.8], "r²SCAN+rVV10": [0.28, 0.78, 5.7, 6.9, 7.8], "optB88-vdW": [0.38, 0.89, 4.5, 6.0, 7.0], "RPBE": [0.49, 0.94, 4.0, 5.5, 6.6], "log10_prefactor": 13.8}, {"step": "CH2CCCCH2* → CH2CC* + CH2C*", "times": "6", "rev-vdW-DF2": [-0.22, 0.8, 5.4, 6.8, 7.9], "r²SCAN+rVV10": [-0.19, 0.91, 4.2, 5.9, 7.0], "optB88-vdW": [-0.29, 0.74, 6.0, 7.4, 8.3], "RPBE": [-0.34, 0.67, 6.8, 8.0, 8.9], "log10_prefactor": 13.9}, {"step": "CH2CC* → CH2C* + C*", "times": "6", "rev-vdW-DF2": [0.08, 1.48, -3.0, -0.3, 1.6], "r²SCAN+rVV10": [-0.04, 1.4, -2.2, 0.3, 2.1], "optB88-vdW": [0.13, 1.59, -4.2, -1.3, 0.7], "RPBE": [0.53, 1.86, -7.1, -3.7, -1.3], "log10_prefactor": 12.6}, {"step": "CH2C* → CHC* + H*", "times": "12", "rev-vdW-DF2": [0.85, 1.44, -0.5, 2.0, 3.7], "r²SCAN+rVV10": [0.84, 1.44, -0.5, 2.0, 3.7], "optB88-vdW": [0.92, 1.54, -1.6, 1.1, 2.9], "RPBE": [0.91, 1.51, -1.3, 1.3, 3.2], "log10_prefactor": 14.6}, {"step": "CHC* → C2* + H*", "times": "12", "rev-vdW-DF2": [0.86, 1.57, -2.7, 0.1, 2.0], "r²SCAN+rVV10": [0.96, 1.71, -4.2, -1.2, 0.9], "optB88-vdW": [0.74, 1.4, -0.9, 1.5, 3.2], "RPBE": [0.86, 1.6, -3.0, -0.2, 1.7], "log10_prefactor": 13.8}, {"step": "2 C* → C2*", "times": "3", "note": "Its top isn't a converged saddle, but is held where a learned potential's was.", "rev-vdW-DF2": [-0.04, 0.5, 2.7, 4.3], "r²SCAN+rVV10": [0.17, 1.46, -2.1, 0.6, 2.5], "optB88-vdW": [-0.14, 1.2, 0.7, 2.9, 4.4], "RPBE": [-0.55, 1.02, 2.6, 4.4, 5.7], "log10_prefactor": 13.4}, {"step": "2 H* → H2*", "times": "21", "rev-vdW-DF2": [0.1, 0.2, 10.9, 11.2, 11.5], "r²SCAN+rVV10": [0.07, 0.17, 11.2, 11.5, 11.7], "optB88-vdW": [0.12, 0.24, 10.4, 10.8, 11.2], "RPBE": [0.05, 0.16, 11.3, 11.6, 11.8], "log10_prefactor": 12.9}, {"step": "H2* → H2(g)", "times": "21", "rev-vdW-DF2": [0.35, 0.35, 11.5, 12.1, 12.4], "r²SCAN+rVV10": [0.48, 0.48, 10.1, 10.9, 11.4], "optB88-vdW": [0.26, 0.26, 12.5, 12.8, 13.1], "RPBE": [0.13, 0.13, 13.0, 13.1, 13.1], "log10_prefactor": 15.1}, {"step": "Ru* → Ru(s)", "times": "2", "reaction_energy_eV": {"rev-vdW-DF2": -1.86, "r²SCAN+rVV10": -1.65, "optB88-vdW": -1.77, "RPBE": -1.63}}, {"step": "2/3 Ru(s) + Si* → 1/3 Ru2Si3(s)", "times": "3", "reaction_energy_eV": {"rev-vdW-DF2": -1.12, "r²SCAN+rVV10": -1.31, "optB88-vdW": -1.09, "RPBE": -1.26}}]}, {"dose": "SiH4", "sum": "3 SiH4(g) → 6 H2(g) + 3 Si*", "steps": [{"step": "SiH4(g) → SiH4*", "times": "3", "rev-vdW-DF2": [-1.57, 0.0, 5.2, 5.1, 5.1], "r²SCAN+rVV10": [-1.78, 0.0, 5.2, 5.1, 5.1], "optB88-vdW": [-1.37, 0.0, 5.2, 5.1, 5.1], "RPBE": [-0.94, 0.0, 5.2, 5.1, 5.1]}, {"step": "SiH4* → SiH3* + H*, with no saddle by assumption", "times": "3", "note": "Many starts of SiH4* fell apart as they relaxed on the learned potential PET-MAD, so the simulation lets it split and rejoin with no saddle, beside any path that has one. DFT didn't test that.", "reaction_energy_eV": {"rev-vdW-DF2": 0.0, "r²SCAN+rVV10": 0.05, "optB88-vdW": -0.03, "RPBE": 0.03}}, {"step": "SiH3* → SiH2* + H*", "times": "3", "rev-vdW-DF2": [0.3, 0.61, 7.8, 8.9, 9.6], "r²SCAN+rVV10": [0.36, 0.72, 6.7, 7.9, 8.8], "optB88-vdW": [0.3, 0.64, 7.5, 8.6, 9.4], "RPBE": [0.33, 0.67, 7.2, 8.4, 9.2], "log10_prefactor": 14.2}, {"step": "SiH2* → SiH* + H*", "times": "3", "rev-vdW-DF2": [0.11, 0.44, 9.3, 10.0, 10.5], "r²SCAN+rVV10": [0.06, 0.43, 9.4, 10.1, 10.6], "optB88-vdW": [0.2, 0.55, 8.2, 9.1, 9.7], "RPBE": [0.21, 0.57, 8.0, 9.0, 9.6], "log10_prefactor": 13.9}, {"step": "SiH* → Si* + H*", "times": "3", "rev-vdW-DF2": [0.17, 0.42, 9.6, 10.3, 10.8], "r²SCAN+rVV10": [0.28, 0.58, 8.0, 9.0, 9.7], "optB88-vdW": [0.19, 0.46, 9.2, 9.9, 10.5], "RPBE": [0.26, 0.51, 8.6, 9.5, 10.1], "log10_prefactor": 14.0}, {"step": "2 H* → H2*", "times": "6", "values": "as above"}, {"step": "H2* → H2(g)", "times": "6", "values": "as above"}]}, {"dose": "H2", "sum": "42 H2(g) + 15 C2* + 12 O* → 15 C2H4(g) + 12 H2O(g)", "steps": [{"step": "H2(g) → H2*", "times": "42", "rev-vdW-DF2": [-0.35, 0.0, 5.8, 5.7, 5.7], "r²SCAN+rVV10": [-0.48, 0.0, 5.8, 5.7, 5.7], "optB88-vdW": [-0.26, 0.0, 5.8, 5.7, 5.7], "RPBE": [-0.13, 0.0, 4.9, 4.8, 4.8]}, {"step": "H2* → 2 H*", "times": "42", "rev-vdW-DF2": [-0.1, 0.09, 12.7, 12.8, 12.8], "r²SCAN+rVV10": [-0.07, 0.09, 12.7, 12.8, 12.8], "optB88-vdW": [-0.12, 0.12, 12.4, 12.5, 12.6], "RPBE": [-0.05, 0.1, 12.6, 12.7, 12.8], "log10_prefactor": 13.6}, {"step": "C2* + H* → CHC*", "times": "15", "rev-vdW-DF2": [-0.86, 0.71, 5.2, 6.5, 7.4], "r²SCAN+rVV10": [-0.96, 0.75, 4.8, 6.1, 7.1], "optB88-vdW": [-0.74, 0.66, 5.7, 6.9, 7.7], "RPBE": [-0.86, 0.74, 4.8, 6.2, 7.1], "log10_prefactor": 12.7}, {"step": "CHC* + H* → CH2C*", "times": "15", "rev-vdW-DF2": [-0.85, 0.59, 6.3, 7.4, 8.2], "r²SCAN+rVV10": [-0.84, 0.6, 6.2, 7.3, 8.1], "optB88-vdW": [-0.92, 0.62, 5.9, 7.1, 7.9], "RPBE": [-0.91, 0.6, 6.2, 7.3, 8.1], "log10_prefactor": 12.6}, {"step": "CH2C* + H* → CH2CH*", "times": "15", "rev-vdW-DF2": [-0.04, 0.21, 10.4, 10.8, 11.1], "r²SCAN+rVV10": [-0.1, 0.21, 10.5, 10.9, 11.1], "optB88-vdW": [-0.03, 0.25, 10.0, 10.4, 10.8], "RPBE": [-0.08, 0.21, 10.4, 10.8, 11.1], "log10_prefactor": 12.7}, {"step": "CH2CH* + H* → C2H4*", "times": "15", "rev-vdW-DF2": [-0.3, 0.6, 6.5, 7.6, 8.5], "r²SCAN+rVV10": [-0.23, 0.73, 5.0, 6.5, 7.5], "optB88-vdW": [-0.39, 0.62, 6.3, 7.5, 8.3], "RPBE": [-0.57, 0.48, 7.8, 8.7, 9.4], "log10_prefactor": 12.9}, {"step": "C2H4* → C2H4(g)", "times": "15", "rev-vdW-DF2": [0.98, 0.98, 6.7, 8.3, 9.5], "r²SCAN+rVV10": [1.08, 1.08, 5.6, 7.4, 8.7], "optB88-vdW": [0.92, 0.92, 7.3, 8.8, 9.9], "RPBE": [0.29, 0.29, 13.0, 13.1, 13.1], "log10_prefactor": 17.0}, {"step": "H* + O* → OH*", "times": "24", "rev-vdW-DF2": [0.05, 1.22, 0.3, 2.6, 4.1], "r²SCAN+rVV10": [0.17, 1.32, -0.7, 1.7, 3.4], "optB88-vdW": [-0.07, 1.26, -0.1, 2.2, 3.8], "RPBE": [-0.31, 0.5, 2.7, 4.2], "log10_prefactor": 13.3}, {"step": "2 OH* → H2O* + O*", "times": "12", "rev-vdW-DF2": [0.14, 0.44, 7.5, 8.1, 8.6], "r²SCAN+rVV10": [-0.05, 0.35, 8.4, 8.9, 9.2], "optB88-vdW": [0.41, 0.69, 4.9, 6.0, 6.7], "RPBE": [0.48, 0.83, 3.3, 4.7, 5.7], "log10_prefactor": 12.0}, {"step": "H2O* → H2O(g)", "times": "12", "rev-vdW-DF2": [0.44, 0.44, 10.8, 11.4, 11.8], "r²SCAN+rVV10": [0.56, 0.56, 9.5, 10.3, 10.9], "optB88-vdW": [0.43, 0.43, 10.9, 11.5, 11.9], "RPBE": [0.06, 0.06, 13.0, 13.1, 13.1], "log10_prefactor": 15.3}]}]}, "competing_reactions": {"fastest_steps_of_each_reactant_and_ligand": {"Ru(acac)3*": [{"step": "Ru(acac)3* → Ru(acac)3(g)", "rev-vdW-DF2": [1.25, 1.25, 10.1, 12.3, 13.1], "r²SCAN+rVV10": [1.4, 1.4, 8.4, 11.0, 12.7], "optB88-vdW": [1.32, 1.32, 9.3, 11.7, 13.1], "RPBE": [-2.08, 0.0, 13.0, 13.1, 13.1], "log10_prefactor": 23.3}, {"step": "Ru(acac)3* → Ru(acac)2* + acac*", "values": "as above"}, {"step": "Ru(acac)3* → Ru(CH3C(O)CC(CH3)O)(acac)2* + H*", "rev-vdW-DF2": [-1.22, 0.84, 6.3, 7.6, 8.6], "r²SCAN+rVV10": [-1.28, 0.92, 5.4, 6.9, 8.0], "optB88-vdW": [-1.29, 0.88, 5.8, 7.2, 8.3], "RPBE": [-0.96, 0.88, 5.8, 7.3, 8.3], "log10_prefactor": 15.0}], "SiH4*": [{"step": "SiH4* → SiH3* + H*, with no saddle by assumption", "values": "as above"}, {"step": "SiH4* → SiH3* + H*", "rev-vdW-DF2": [0.0, 0.35, 10.1, 10.7, 11.2], "r²SCAN+rVV10": [0.05, 0.44, 9.2, 9.9, 10.5], "optB88-vdW": [-0.03, 0.36, 10.1, 10.7, 11.2], "RPBE": [0.03, 0.41, 9.6, 10.3, 10.8], "log10_prefactor": 13.9}, {"step": "SiH4* → SiH4(g)", "rev-vdW-DF2": [1.57, 1.57, -0.4, 2.4, 4.4], "r²SCAN+rVV10": [1.78, 1.78, -2.7, 0.5, 2.8], "optB88-vdW": [1.37, 1.37, 1.7, 4.2, 5.9], "RPBE": [0.94, 0.94, 6.3, 7.9, 9.1], "log10_prefactor": 16.2}], "H2*": [{"step": "H2* → 2 H*", "values": "as above"}, {"step": "H2* → H2(g)", "values": "as above"}], "acac*": [{"step": "acac* → CH3C(O)CC(CH3)O* + H*", "values": "as above"}]}, "the_precursor_alone": {"about": "One dose and purge of the precursor on the clean face at 400 °C, in rev-vdW-DF2's simulation.", "gases_given_off_less_taken_up_per_nm2": {"H2(g)": 2.7, "Ru(acac)3(g)": -0.27, "CO(g)": 0.031, "CH3CHO(g)": 0.027, "C2H2(g)": 0.025}, "left_on_each_nm2": {"C2*": 1.7, "O*": 1.5, "C*": 0.45}, "one_of_its_routes": "3 RuSi(s) + Ru(acac)3(g) → Ru4Si3(s) + 21/2 H2(g) + 15/2 C2* + 6 O*", "steps": [{"step": "Ru(acac)3(g) → Ru(acac)3*", "values": "as above"}, {"step": "Ru(acac)3* → Ru(acac)2* + acac*", "values": "as above"}, {"step": "Ru(acac)2* → Ru(acac)* + acac*", "values": "as above"}, {"step": "Ru(acac)* → Ru(CH3C(O)CC(CH3)O)* + H*", "values": "as above"}, {"step": "Ru(CH3C(O)CC(CH3)O)* → Ru* + CH3C(O)CC(CH3)O*", "values": "as above"}, {"step": "acac* → CH3C(O)CC(CH3)O* + H*", "times": "2", "values": "as above"}, {"step": "CH3C(O)CC(CH3)O* → CH3CCC(CH3)O* + O*", "times": "3", "values": "as above"}, {"step": "CH3CCC(CH3)O* → CH3C(O)CCCH2* + H*", "times": "3", "values": "as above"}, {"step": "CH3C(O)CCCH2* → CH3CCCCH2* + O*", "times": "3", "values": "as above"}, {"step": "CH3CCCCH2* → CH2CCCCH2* + H*", "times": "3", "values": "as above"}, {"step": "CH2CCCCH2* → CH2CC* + CH2C*", "times": "3", "values": "as above"}, {"step": "CH2CC* → CH2C* + C*", "times": "3", "values": "as above"}, {"step": "CH2C* → CHC* + H*", "times": "6", "values": "as above"}, {"step": "CHC* → C2* + H*", "times": "6", "values": "as above"}, {"step": "2 C* → C2*", "times": "3/2", "values": "as above"}, {"step": "2 H* → H2*", "times": "21/2", "values": "as above"}, {"step": "H2* → H2(g)", "times": "21/2", "values": "as above"}, {"step": "Ru* → Ru(s)", "values": "as above"}, {"step": "4 RuSi(s) → Ru4Si3(s) + Si*", "times": "3/4", "reaction_energy_eV": {"rev-vdW-DF2": 1.35, "r²SCAN+rVV10": 1.62, "optB88-vdW": 1.16, "RPBE": 1.5}}, {"step": "4/3 Ru(s) + Si* → 1/3 Ru4Si3(s)", "times": "3/4", "reaction_energy_eV": {"rev-vdW-DF2": -1.29, "r²SCAN+rVV10": -1.57, "RPBE": -1.47}}]}, "by_thermodynamics": {"about": "Each reactant's most favourable overall reaction by itself or with the film, whatever its rate, among the calculated solids and this network's gases, by rev-vdW-DF2's free energy at 300 °C.", "Ru(acac)3": {"reaction": "3 RuSi(s) + Ru(acac)3(g) → 3 SiO2(s) + 4 Ru(s) + 39/4 C(s) + 21/4 CH4(g)", "electronic energy, and free energy at 200, 300 and 400 °C with each gas at 1 bar, in eV": {"rev-vdW-DF2": [-15.45, -17.51, -17.87, -18.21], "r²SCAN+rVV10": [-16.21, -18.27, -18.63, -18.97], "optB88-vdW": [-16.52, -18.58, -18.94, -19.27], "RPBE": [-13.16, -15.22, -15.58, -15.92]}, "agreement": "The functionals agree on the sign at 300 °C, where they differ by up to 3.36 eV, or 19% of its mean size."}, "SiH4": {"reaction": "2 RuSi(s) + SiH4(g) → Ru2Si3(s) + 2 H2(g)", "electronic energy, and free energy at 200, 300 and 400 °C with each gas at 1 bar, in eV": {"rev-vdW-DF2": [-0.82, -1.31, -1.4, -1.49], "r²SCAN+rVV10": [-0.67, -1.16, -1.25, -1.34], "optB88-vdW": [-0.82, -1.3, -1.39, -1.49], "RPBE": [-0.56, -1.05, -1.14, -1.23]}, "agreement": "The functionals agree on the sign at 300 °C, where they differ by up to 0.26 eV, or 20% of its mean size."}, "H2": "none"}, "decomposition_in_the_gas": {"method": "Single points in Gaussian bases in our DFT code, on PBE0-D3(BJ) structures, for the single steps that a search with the learned potential OrbMol-v2 found likeliest. Saddles have transition-state theory's rates, and bonds that break without one a ceiling, from rejoining at every collision. The rates are for 10 Pa of the vapour in 100 Pa of N2, and are forward ones alone, so less is lost where the products rejoin. Surfaces, chains and routes of several steps aren't counted, and can be far faster. Against 5 measured rates of silanes' and aluminium alkyls' eliminations at high pressure, the rates were off by a mean factor of 18.1 in ωB97M-V, 19.8 in PBE0-D3(BJ) and 86.0 in r²SCAN-D4. As free-energy barriers, in ωB97M-V, 8 differences between them of over 0.2 eV (0.68 on average) were 29% off, and 100% had the right sign. So ωB97M-V missed our pass mark (tenfold, with differences under 50% off and 85% right in sign). No transition metal's rate was checked, nor the slowing at low pressure. These rates aren't in the simulation.", "Ru(acac)3": {"fastest_at_400_°C": "Ru(acac)3 → Ru(CH3C(O)CHCO)(acac)2 + CH3", "log10 of a ceiling on the calculated channels' forward rate per second at 200, 300 and 400 °C": {"ωB97M-V": [-11.2, -6.0, -2.2], "PBE0-D3(BJ)": [-10.8, -5.5, -1.7], "r²SCAN-D4": [-7.6, -3.1, 0.1], "ωB97M(2)": [-9.3, -4.5, -1.1]}}, "SiH4": {"fastest_at_400_°C": "SiH4 → SiH2 + H2", "doubts": ["This molecule is one of the check's. At 837 °C and high pressure, ωB97M-V's rate for single molecules is 7.4 times too slow."], "log10 of the calculated channels' forward rate per second at 200, 300 and 400 °C": {"ωB97M-V": [-13.9, -9.4, -6.3], "PBE0-D3(BJ)": [-14.8, -10.2, -6.9], "r²SCAN-D4": [-15.2, -10.5, -7.2], "ωB97M(2)": [-14.9, -10.2, -7.0], "CCSD(T)": [-14.4, -9.8, -6.7]}}, "H2": {"fastest_at_400_°C": "H2 → 2 H", "log10 of a ceiling on the calculated channels' forward rate per second at 200, 300 and 400 °C": {"ωB97M-V": [-39.8, -31.6, -25.8], "PBE0-D3(BJ)": [-38.0, -30.1, -24.5], "r²SCAN-D4": [-39.4, -31.3, -25.6], "ωB97M(2)": [-39.8, -31.6, -25.8], "CCSD(T)": [-40.2, -31.9, -26.1]}}}}, "simulated_growth": {"about": "Simulated every 25 °C. Growth is the metal's atoms a nm² in the last cycle, and counts from 0.15. It's unlimited, as in chemical vapour deposition, if it's over 30 or if a dose of the precursor by itself still deposits over a quarter as much after 200 to 1,900 s of it, on the shared steps, which lack any traps or routes that this cycle's add. That deposit may then still be changing, by tenfold or more. What one reactant deposits otherwise is named at about that share, and etching is a net loss of the metal. Such rates assume an endless supply of gas. Self-limited growth needn't be saturated, since the cycle may clear the residues that stop a reactant by itself. A window is where growth is self-limited, the metal's share of the deposit is within 9 at.% of the film's, the precursor doesn't go on depositing with its residues, and no foreign solid is named. One is named only if it's favoured at the end of every dose (in unlimited growth, of the precursor's), among the elements and the incomplete set of compounds, nearly all binary, that were calculated. The face also has to hold over one atom a nm² of each of its foreign elements, even if only in whole ligands, so a solid may be favoured within a window too. Of several, the one that gains most for each of its atoms is named, though another may be more stable. All four functionals put every checked deposition from a halide, a carbonyl or RuO4 too far uphill, by about half of its enthalpy's mean size, so a lack of growth, or etching, may be false even where they agree.", "doubt": "The precursor's carbon has no sink in the model's main runs, so any that stays shuts the face, and limits the growth by assumption. A lack of deposition by the precursor alone, or a window's upper end, is therefore no sign that it's stable. In the other limit, if its carbon can also become graphite with no barrier, which may be too easy, the precursor alone still stops up to 650 °C in rev-vdW-DF2. Other residues, or fragments that don't reach bare C, can still shut the face, so that is no sign of stability either. Near or below the simulated amounts of O*, DFT's layers rebuild the face or react, so their saturation is unsure, and a real face may go on reacting.", "rev-vdW-DF2": {"outcomes": {"50 to 250 °C": "no growth of RuSi, with solid SiO2 favoured", "275 to 375 °C": "self-limited growth, off the film's composition, with solid SiO2 favoured", "400 to 650 °C": "self-limited growth, off the film's composition"}, "°C": [100, 150, 200, 250, 300, 350, 400], "Ru in a cycle": [0, 0, 0.008, 0.08, 0.27, 0.29, 0.23], "Si in a cycle": [0, 0, 0.012, 0.12, 0.4, 0.44, 0.35], "Ru from the precursor alone, with no sink for its carbon": [0, 0, 0, 0, 0, 0, 0], "Ru from the precursor alone, if its residues can form solids, and its carbon graphite, with no barrier": [0, 0, 0, 0, 0, 0, 0], "still_changing_in_the_last_cycle": "100 °C", "C left in broken ligands by its first dose": [11, 12, 9.3, 9.0, 7.7, 5.4, 3.9], "at_250_°C_where_the_cycles_give_no_growth": {"left_on_each_nm2": {"Si*": 14, "O*": 11}, "most_limiting_step": "H* + O* → OH*, in the dose and purge of H2. Its barrier on the bare face is 1.22 eV. Made ten times faster both ways, it raises the growth a few cycles later from 0.08 to 0.28, the most of 32 tried that pile up no residue. Over the last 20 of 200 more cycles the mean growth is 0.28 with that haste, and 0.08 without."}}, "r²SCAN+rVV10": {"outcomes": {"50 to 300 °C": "no growth of RuSi, with solid SiO2 favoured", "325 to 450 °C": "self-limited growth, off the film's composition, with solid SiO2 favoured", "475 to 650 °C": "self-limited growth, off the film's composition"}, "°C": [100, 150, 200, 250, 300, 350, 400], "Ru in a cycle": [0, 0, 0, 0.025, 0.13, 0.26, 0.28], "Si in a cycle": [0.0074, 0, 0, 0.038, 0.2, 0.39, 0.42], "Ru from the precursor alone, with no sink for its carbon": [0, 0, 0, 0, 0, 0, 0], "Ru from the precursor alone, if its residues can form solids, and its carbon graphite, with no barrier": [0, 0, 0, 0, 0.011, 0, 0], "C left in broken ligands by its first dose": [13, 13, 8.6, 8.8, 8.7, 7.1, 5.5], "at_300_°C_where_the_cycles_give_no_growth": {"left_on_each_nm2": {"Si*": 15, "O*": 8.6}, "most_limiting_step": "H* + O* → OH*, in the dose and purge of H2. Its barrier on the bare face is 1.32 eV. Made ten times faster both ways, it raises the growth a few cycles later from 0.13 to 0.27, the most of 41 tried that pile up no residue. Over the last 20 of 200 more cycles the mean growth is 0.27 with that haste, and 0.13 without."}}, "optB88-vdW": {"outcomes": {"50 to 425 °C": "no growth of RuSi, with solid SiO2 favoured", "450 to 475 °C": "self-limited growth, off the film's composition, with solid SiO2 favoured", "500 to 650 °C": "self-limited growth, off the film's composition"}, "°C": [100, 150, 200, 250, 300, 350, 400], "Ru in a cycle": [0, 0, 0, 0, 0.0095, 0.042, 0.1], "Si in a cycle": [0, 0, 0, 0, 0.014, 0.064, 0.16], "Ru from the precursor alone, with no sink for its carbon": [0, 0, 0, 0, 0, 0, 0], "Ru from the precursor alone, if its residues can form solids, and its carbon graphite, with no barrier": [0, 0, 0.0057, 0, 0, 0.0056, 0], "still_changing_in_the_last_cycle": "100 °C", "C left in broken ligands by its first dose": [12, 11, 8.6, 8.8, 9.0, 8.0, 6.3], "at_400_°C_where_the_cycles_give_no_growth": {"left_on_each_nm2": {"Si*": 14, "O*": 8.6}, "most_limiting_step": "2 OH* → H2O* + O*, in the dose and purge of H2. Its barrier on the bare face is 0.69 eV. Made ten times faster both ways, it raises the growth a few cycles later from 0.1 to 0.23, the most of 40 tried that pile up no residue. Over the last 20 of 200 more cycles the mean growth is 0.23 with that haste, and 0.1 without."}}, "RPBE": {"outcomes": {"50 to 650 °C": "no growth of RuSi"}, "°C": [100, 150, 200, 250, 300, 350, 400], "Ru in a cycle": [0, 0, 0, 0, 0, 0, 0], "Si in a cycle": [0, 0, 0, 0, 0, 0, 0], "Ru from the precursor alone, with no sink for its carbon": [0, 0, 0, 0, 0, 0, 0], "Ru from the precursor alone, if its residues can form solids, and its carbon graphite, with no barrier": [0, 0, 0, 0, 0, 0, 0], "C left in broken ligands by its first dose": [0, 0, 0, 0, 0, 0, 0], "at_400_°C_where_the_cycles_give_no_growth": {"left_on_each_nm2": {"Si*": 14}}}, "rev-vdW-DF2, if every adsorbate crowds every other": {"50 to 75 °C": "no growth of RuSi", "100 to 350 °C": "no growth of RuSi, with solid SiO2 favoured", "375 to 650 °C": "no growth of RuSi"}}, "one_simulated_cycle": {"about": "Cycle 16 of rev-vdW-DF2's simulation at 350 °C, on each nm². Only the largest amounts are given.", "doses": [{"dose": "Ru(acac)3", "gases_given_off_less_taken_up": {"H2(g)": 2.8, "Ru(acac)3(g)": -0.29, "CH3CHO(g)": 0.056, "C2H2(g)": 0.018}, "left_after_its_purge": {"Si*": 14, "O*": 3.6, "C2*": 1.8, "CHC*": 0.22, "C*": 0.19}, "change_in_solids": {"Ru2Si3(s)": 0.15}}, {"dose": "SiH4", "gases_given_off_less_taken_up": {"H2(g)": 0.95, "SiH4(g)": -0.44, "CO(g)": 0.0073, "C2H2(g)": 0.006}, "left_after_its_purge": {"Si*": 14, "O*": 3.6, "C2*": 1.9, "C*": 0.19, "CHC*": 0.092}, "change_in_solids": {}}, {"dose": "H2", "gases_given_off_less_taken_up": {"H2(g)": -5.9, "C2H4(g)": 2.1, "H2O(g)": 1.7, "CH4(g)": 0.047}, "left_after_its_purge": {"Si*": 14, "O*": 1.9}, "change_in_solids": {}}]}, "simulated_window_up_to_400_°C": {"rev-vdW-DF2": "none", "r²SCAN+rVV10": "none", "optB88-vdW": "none", "RPBE": "none", "agreement": "No functional has one.", "rev-vdW-DF2, if every adsorbate crowds every other": "none", "self-limited growth, without the window's other conditions": {"rev-vdW-DF2": "275 to 400 °C", "r²SCAN+rVV10": "325 to 400 °C", "optB88-vdW": "none", "RPBE": "none"}}}